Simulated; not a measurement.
{"formula": "TiCoRhAl", "space_group": "F-43m", "property": "optical response and colour of a metal", "method": {"name": "r²SCAN", "program": "dft", "known_error": "In our tests on 21 metals, its reflectance near 633 nm missed the measured one by 4 percentage points in the median, but by 19 to 28 in copper, TiN and AuAl₂, and in an earlier test by 38 in VN."}, "notes": ["The spectrum is that of independent particles, without local fields or spin–orbit coupling. The free electrons' damping isn't calculated, but taken as 0.1 eV. The transitions between bands are smeared by 0.1 eV, and their lifetimes, which would smooth peaks and dips, are left out.", "A reflectance is a flat surface's at normal incidence, and the colour is that of its mirror reflection in daylight. They and ε are means over polarisations. The film is free-standing and has that mean ε, and the sunlight is AM1.5G. The sphere is far smaller than the wavelength, and a value for a range is a mean over photon energy.", "These are the figures of the magnetic order that is given, and can change much with that order. The plasma energy and colour can be far off if the moments are false. Its magnetic order, with its orbitals, has less symmetry than the structure, and so adds to any difference between polarisations. Domains, or warmth, would average that part out.", "The lowest plasmon is taken as the first energy at which ε₁ rises through zero with an ε₂ under 2, or under 5 if that zero is sharp. The strongest peak of energy loss can lie far higher. Over 8 eV ε₁ often grazes zero, so the plasmon can be many eV wide, and another zero could have counted. Its energy hasn't been tested against measurement.", "The remaining notes are on the crystal's structure and ground state.", "r²SCAN can give a metal moments that are too large, or that the real one lacks, and can choose the wrong order."], "structure": {"cell": {"a": 5.971}, "sites": [["Ti", "4a", 0, 0, 0], ["Co", "4c", 0.25, 0.25, 0.25], ["Rh", "4d", 0.75, 0.75, 0.75], ["Al", "4b", 0.5, 0.5, 0.5]], "relaxed_in": "r²SCAN", "starting_structure": "a calculated one from the Open Quantum Materials Database"}, "values": {"unscreened_plasma_energy_of_free_electrons_eV": 3.17, "lowest_plasmon_eV": 17.13, "interband_onset_eV": null, "reflectance_percent": {"450 nm": 51, "550 nm": 50, "633 nm": 46, "650 nm": 46}, "permittivity_at_633_nm": {"ε1": 16, "ε2": 16}, "interband_ε2": {"0.5 eV": 34, "0.75 eV": 22, "1 eV": 15, "1.25 eV": 13, "1.5 eV": 16, "2 eV": 17, "3 eV": 27, "5 eV": 10}, "colour_CIELAB": {"L*": 76, "a*": -2, "b*": -3, "C*": 4}, "sunlight_absorbed_by_an_opaque_piece_percent": 51, "daylight_through_a_10_nm_film_percent": 20, "width_of_hyperbolic_range_eV": null, "absorption_of_a_small_sphere_in_water_um2_per_um3": {"400 to 700 nm": 7.6, "700 to 1350 nm": 4.3}, "mean_interband_ε2_from_800_to_2500_nm": 19}, "ground_state": {"method": "r²SCAN", "program": "dft", "energy_above_hull_meV_per_atom": 0, "magnetic_order": "antiferromagnetic"}, "notes_on_the_results": {"notes": ["The free electrons' plasma energy is 3.17 eV (3.2 along a, 3.2 along b and 3.0 along c). The mean ε₁ first rises through zero at 0.78 eV, but with an ε₂ of 23 that is too damped to count as a plasmon. The lowest zero that is sharp, or has little loss, is the plasmon at 17.13 eV.", "Up to 8 eV, the mean ε₂ of the transitions between bands has a local peak of 27 at 3.0 eV. It is already over 1 at 0.3 eV, the lowest energy that is looked at, so no onset is given. A clear window, in which it stays under 1 just above the plasmon, is looked for only where the plasmon lies under 5 eV.", "Between 0.5 and 5 eV, a small sphere of it in water absorbs with its most prominent peak at 1.03 eV, where its cross-section for each volume is 4.9 μm² per μm³ and ε is 7.1 + 14i. By 5 eV that cross-section has risen further, to 52. The sphere's plasmon needs ε₁ near −3.5 and a small ε₂.", "From 3.12 eV to 3.28 eV, ε₁ is negative for one polarisation and positive for another, and that is the widest of several such stretches. But to count as hyperbolic it has to be larger in size than ε₂ in both, and no such range is 0.05 eV wide. Within that stretch it comes nearest at 3.21 eV, where ε is −0.94 + 23i along c and 0.97 + 23i along b.", "The order of its spins splits polarisations that the structure makes alike, so its contrast between polarisations and any hyperbolic range may owe something to that order, and aren't given as values."]}, "run_times": {"this_property": ["r²SCAN single point with independent-particle optics (8 atoms, 810 k-points, 405-point k-mesh for the optics, 114 bands, k·p interpolation between the k-points, spin-polarised): 2.8 min on 4 vCPUs (AMD EPYC)."]}}